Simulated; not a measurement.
{"formula": "La2Au2Ga", "space_group": "P4/mbm", "property": "relaxed structure and formation energy", "method": {"name": "r²SCAN", "program": "our DFT code", "known_error": "On alloys and other crystals with few anions or none in our tests, it missed measured formation enthalpies by 0.05 eV per atom and volumes by 1.5% on average. Its competing phases and elements may have used any of our builds. Put on one zero, their energies agreed within 0.13 meV per atom in nine of ten, but about one magnetic run in fifty ended in another state."}, "notes": ["A learned potential took the relaxation's first steps, and DFT finished it. No distortion of lower symmetry was looked for, except any that an order of spins or orbitals brings, so the crystal may be unstable against one.", "The values with spin–orbit coupling rest on a further run, with no atom moved. All the others leave it out. In our tests on six compounds, our DFT code and VASP differed by 0.01 eV per atom on average in the coupling's effect on the formation energy.", "The hull is built from a list of measured and predicted phases of these elements, in the same method. Most of those were relaxed by a learned potential and then loosely by DFT, which in a few left the potential's cell as it was.", "In our tests the cohesive energies of 22 transition metals missed by 0.4 eV per atom on average, and a compound carries its elements' errors in proportion.", "The states at the Fermi level are averaged over about 0.1 eV.", "The formation energy is relative to double hcp La, fcc Au and α-Ga.", "Our list of phases has no other structure of this formula, so none was compared."], "values": {"formation_energy_eV_per_atom": -0.799, "energy_above_hull_meV_per_atom": 104, "cohesive_energy_eV_per_atom": 4.31, "band_gap_eV": 0.0, "states_at_fermi_level_per_eV_per_atom": 0.65, "unenhanced_sommerfeld_coefficient_mJ_per_K2_per_mol_of_atoms": 1.53, "density_g_per_cm3": 9.54, "volume_Å3_per_atom": 25.81, "magnetic_order": "none", "formation_energy_with_spin_orbit_eV_per_atom": -0.82, "band_gap_with_spin_orbit_eV": 0.0, "states_at_fermi_level_with_spin_orbit_per_eV_per_atom": 0.6, "dimensions_of_bonding": 3, "is_polar": false, "nearest_neighbours_Å": {"Au–Au": 2.87, "La–Au": 2.99, "Au–Ga": 3.16}, "neighbours": {"La": "6 Au (2 at 2.99 and 4 at 3.18 Å), 4 Ga at 3.57 Å and 3 La at 4.02 Å", "Au": "1 Au at 2.87 Å, 6 La (2 at 2.99 and 4 at 3.18 Å) and 2 Ga at 3.16 Å", "Ga": "4 Au at 3.16 Å and 8 La at 3.57 Å"}, "lowest_mixture_of_other_formulas": [{"formula": "LaAuGa", "space_group": "Imm2", "share_of_atoms": 0.6, "formation_energy_eV_per_atom": -0.905, "structure_is_from": "Alexandria"}, {"formula": "LaAu", "space_group": "Cmcm", "share_of_atoms": 0.4, "formation_energy_eV_per_atom": -0.9, "structure_is_from": "the Materials Project"}], "energy_above_that_mixture_meV_per_atom": 104}, "structure": {"cell": {"a": 8.016, "c": 4.017}, "sites": [["La", "4g", 0.1773, 0.6773, 0], ["Au", "4h", 0.3733, 0.8733, 0.5], ["Ga", "2b", 0, 0, 0.5]], "relaxed_in": "r²SCAN", "before_relaxation": {"source": "a calculated one from the Alexandria database", "space_group": "P4/mbm", "cell": {"a": 8.082, "c": 4.008}, "sites": [["La", "4g", 0.1766, 0.6766, 0], ["Au", "4h", 0.373, 0.873, 0.5], ["Ga", "2b", 0, 0, 0.5]]}}, "notes_on_the_results": {"notes": ["No lower state came from starting with parallel or opposed spins."]}, "run_times": {"relaxation_and_ground_state": ["The learned potential PET-MAD, first guess at the structure, which DFT may not use (10 atoms): 13 s on 4 vCPUs (AMD EPYC).", "Our DFT code, r²SCAN single point, 10 runs: from 10 s (10 atoms, 108 k-points, light settings) to 41 s (20 atoms, 54 k-points, spin-polarised, light settings) on 4 vCPUs (AMD EPYC), summing to 3.9 min.", "Our DFT code, r²SCAN single point (20 atoms, 54 k-points, spin-polarised, light settings): 11 s on 16 vCPUs (AMD EPYC).", "Our DFT code, r²SCAN relaxation (10 atoms, 160 k-points, 4 steps): 10 s on 16 vCPUs (AMD EPYC).", "Our DFT code, r²SCAN single point with band energies (10 atoms, 180 k-points, bands at 108 k-points): 14 s on 16 vCPUs (AMD EPYC).", "Our DFT code, r²SCAN single point with density of states (10 atoms, 108 k-points, 864-point k-mesh for the density of states): 10 s on 16 vCPUs (Intel Xeon).", "Our DFT code, r²SCAN+SOC single point with density of states (10 atoms, 108 k-points, 864-point k-mesh for the density of states): 37 s on 16 vCPUs (AMD EPYC).", "Together these used 38 vCPU-minutes."]}}